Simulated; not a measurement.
{"formula": "RbGaAl2I8", "space_group": "P-3", "property": "electric field gradients and quadrupole couplings", "method": {"name": "r²SCAN+rVV10", "program": "dft", "known_error": "In our tests on 74 crystals, 83 quadrupole couplings of various elements lay typically 10% from the measured ones, and within 25% four times in five, though small ones can be far off."}, "notes": ["The gradients are for atoms at rest. Vzz is the tensor's principal value of largest size. A coupling is the size of eQVzz/h, for the isotope's tabulated quadrupole moment Q (Stone, IAEA, INDC(NDS)-0833, 2021). A site's number counts its element's sites in the structure's order.", "Spin–orbit coupling is left out, which can move the gradients at and beside I. In our tests it moved some heavy elements' by next to nothing, and Bi's in Bi₂Se₃ by over half.", "The remaining notes are on the crystal's structure and ground state.", "The gap of a halide in r²SCAN+rVV10 is typically 25 to 35% too narrow, by our tests."], "values": {"sites": {"Rb": {"Vzz_1e21_V_per_m2": 0.165, "asymmetry": 0.0, "isotope": "87Rb", "quadrupole_coupling_size_MHz": 0.534, "highest_NQR_line_MHz": 0.267}, "Ga": {"Vzz_1e21_V_per_m2": -0.47, "asymmetry": 0.0, "isotope": "69Ga", "quadrupole_coupling_size_MHz": 1.92, "highest_NQR_line_MHz": 0.961}, "Al": {"Vzz_1e21_V_per_m2": -0.169, "asymmetry": 0.0, "isotope": "27Al", "quadrupole_coupling_size_MHz": 0.601, "highest_NQR_line_MHz": 0.18}, "I1": {"Vzz_1e21_V_per_m2": 42.8, "asymmetry": 0.0, "Vzz_axis": "along c (towards a neighbouring Al)", "isotope": "127I", "quadrupole_coupling_size_MHz": 711, "highest_NQR_line_MHz": 213}, "I2": {"Vzz_1e21_V_per_m2": 42.5, "asymmetry": 0.16, "Vzz_axis": "towards a neighbouring Al", "isotope": "127I", "quadrupole_coupling_size_MHz": 707, "highest_NQR_line_MHz": 211}}}, "structure": {"cell": {"a": 7.337, "c": 10.721}, "sites": [["Rb", "1a", 0, 0, 0], ["Ga", "1b", 0, 0, 0.5], ["Al", "2d", "1/3", "2/3", 0.2399], ["I", "2d", "1/3", "2/3", 0.0032], ["I", "6g", -0.0037, 0.3437, 0.3145]], "relaxed_in": "r²SCAN+rVV10", "starting_structure": "a calculated one from the Alexandria database"}, "ground_state": {"method": "r²SCAN+rVV10", "program": "dft", "energy_above_hull_meV_per_atom": 16, "magnetic_order": "none"}, "notes_on_the_results": {"notes": ["By Löwdin's projections, I1's p orbital along the axis of Vzz holds 1.54 electrons, and the two across it 1.90 each on average; I2's p orbital along the axis of Vzz holds 1.52 electrons, and the two across it 1.86 each on average. These counts move charge from anions to cations, so they compare only between sites with like neighbours, and to about 0.03 electron. In our tests such counts followed large changes of a gradient, but not always those of about 10%."]}, "run_times": {"this_property": ["r²SCAN+rVV10 single point with electric field gradients (12 atoms, 81 k-points): 24 s on 4 vCPUs (Intel Xeon).", "r²SCAN+rVV10 single point (12 atoms, 81 k-points): 32 s on 4 vCPUs (Intel Xeon).", "Together these used 3.7 vCPU-minutes."]}}